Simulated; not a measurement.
{"formula": "NaScGe2O6", "space_group": "C2/c", "property": "large polarons", "method": {"name": "r²SCAN, by Fröhlich's model and Feynman's solution of it, from the band masses, the Born charges and the vibrations at Γ", "program": "dft", "known_error": "In our tests on six simple semiconductors and halides, the electrons' coupling lay within 20% of the value that follows from measurements in five (listed by Devreese, arXiv:cond-mat/0004497) and was half of it in CuCl (whose measured phonon we took from memory), and holes, edges of d or f bands and compounds of Pb, Bi or Po weren't tested."}, "notes": ["Masses are in electron masses, at the polar phonons' energy from each band edge, and α is the Fröhlich coupling. The model leaves out short-range forces, which can trap a carrier whatever its α.", "Here k is in the reciprocal vectors of the cell that is given.", "The remaining notes are on the crystal's structure and ground state.", "The gap in r²SCAN is typically 20 to 30% too narrow, by our tests."], "values": {"electron_frohlich_coupling": 2.01, "electron_polaron_binding_meV": 144, "electron_polaron_mass_m_e": 0.72, "hole_frohlich_coupling": null, "hole_polaron_binding_meV": null, "hole_polaron_mass_m_e": null, "mean_longitudinal_polar_phonon_meV": 70}, "structure": {"cell": {"a": 10.213, "b": 9.132, "c": 5.583, "beta": 107.47}, "sites": [["Na", "4e", 0, 0.1977, 0.25], ["Sc", "4e", 0, 0.599, 0.25], ["Ge", "8f", 0.2107, 0.0917, 0.7586], ["O", "8f", 0.1104, 0.4185, 0.1379], ["O", "8f", 0.1397, 0.0088, 0.9773], ["O", "8f", 0.1408, 0.2635, 0.6882]], "relaxed_in": "r²SCAN", "starting_structure": "a measured one from the Crystallography Open Database"}, "ground_state": {"method": "r²SCAN", "program": "dft", "energy_above_hull_meV_per_atom": 0, "magnetic_order": "none"}, "notes_on_the_results": {"notes": ["ε∞ is 3.26 and ε₀ is 9.34, and 1/ε∞ − 1/ε₀, as a mean over directions, is 0.199. The longitudinal polar modes that screen most lie between 29 and 114 meV. One mean stands for them only roughly.", "Electrons, at Γ: the conductivity mass is 0.49, and α uses ⟨√m⟩² = 0.49. Summed over the polar modes, α is 2.01, and with a mean phonon of 70 meV the length √(ħ/2mω) is 10.5 Å. The polaron is bound by 144 meV, and its mass is 0.72.", "Holes, at the zone-boundary point k = (1, 0, 0): the conductivity mass is 3.6, and α uses ⟨√m⟩² = 4.0. Summed over the polar modes, α is 5.72, and with a mean phonon of 70 meV the length √(ħ/2mω) is 3.7 Å. The polaron is bound by 442 meV, and its mass is 27. The polaron's binding and mass are unsure, since so strongly coupled a carrier may well trap itself and hop, which a large polaron's model doesn't describe. None of these numbers for the holes counts as a value, since in r²SCAN another valley at Γ, or a flat stretch of the band, lies within 0.05 eV of their edge, and the model leaves that out."]}, "run_times": {"this_property": ["r²SCAN DFPT Γ-point phonons, permittivity and Born charges with their ground state (20 atoms, 36 k-points, further k-points of its own for the field's response): 30 s on 16 vCPUs (AMD EPYC).", "r²SCAN single point with band energies, 2 runs (20 atoms, 36 k-points, bands at 105 k-points): 8 to 16 s each on 16 vCPUs.", "r²SCAN single point with band energies, 2 runs (20 atoms, 36 k-points, bands at 5 k-points): 17 to 23 s each on 4 vCPUs (Intel Xeon).", "Together these used 17 vCPU-minutes."]}}